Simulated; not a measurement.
{"formula": "La2Cu2O2SeS", "space_group": "P4mm", "property": "lattice thermal conductivity", "of": {"temperature_K": 600}, "method": {"name": "the phonons' Boltzmann equation with three-phonon, four-phonon and isotope scattering, and wave-like tunnelling between branches, on forces from r²SCAN", "program": "The DFT code, phono3py 4.13 and FourPhonon 1.3, with our own scripts for the force constants", "known_error": "In our tests near 300 K, some in PBEsol, crystals that were too anharmonic for this method or had imaginary modes came out at 0.3 to 4 times the measured value."}, "notes": ["Se and S are ordered here on sites with like surroundings, over which a real sample may mix them at random. The conductivity is the ordered model's. Scattering by disorder is left out, so the disordered alloy's may be several times lower, above all where it mixes unlike masses.", "An element's sites are numbered in the order in which the structure lists them.", "Wavevectors q are in the reciprocal axes of the conventional cell.", "The remaining notes are on the crystal's structure and ground state.", "r²SCAN binds monovalent Cu in oxides too weakly against divalent Cu and the metal, by about 0.1 eV for each Cu atom in our test against measurement. So it makes Cu₂O unstable against CuO and Cu, though the real one is stable.", "r²SCAN puts Cu's and Ag's filled d levels too high, so such a compound's gap is typically 0.6 to 1.1 eV too narrow, and can close."], "caution": "Some of these results are doubtful; see the notes after them.", "structure": {"cell": {"a": 4.017, "c": 8.691}, "sites": [["La", "1a", 0, 0, 0], ["La", "1b", 0.5, 0.5, 0.2883], ["Cu", "2c", 0.5, 0, 0.6621], ["O", "2c", 0.5, 0, 0.1439], ["Se", "1a", 0, 0, 0.485], ["S", "1b", 0.5, 0.5, 0.8097]], "relaxed_in": "r²SCAN", "starting_structure": "a calculated one from the Materials Project"}, "values": {"conductivity_W_per_m_K": null}, "ground_state": {"method": "r²SCAN", "program": "dft", "energy_above_hull_meV_per_atom": 1, "magnetic_order": "none"}, "notes_on_the_results": {"notes": ["The conductivity isn't settled, since at 600 K the calculated widths of its phonons are on average 35.2% of their frequencies, counting none as over 100%, and we trust this perturbation theory only up to 8%. Without four-phonon scattering, whose calculated rates are unsure once they are so high, the mean width would be 16.2%. The fitted force constants give no imaginary phonon.", "The solution itself came to 1.11 W/(m K), as a mean over directions. That and the figures below may be far off, and count as no values. In our tests, crystals that were too anharmonic mostly came out at 0.4 to 0.9 times their measured conductivities, but CuI at 4 times. The force constants were fitted to the forces in 140 randomly displaced supercells, with Born charges found by perturbation theory with r²SCAN.", "By direction, the solution came to 1.50 W/(m K) in the plane of a and b, and 0.33 along c.", "The heat capacity is 2.30 MJ/(m³ K). In displacements as large as classical thermal motion's, the cubic forces are 26% of the harmonic ones. The strongest bonds set that figure, which says little of a loosely held atom. Over all the modes, most of which carry little heat, the phonons' widths are on average 35.2% of their frequencies, and would be 16.2% without four-phonon scattering. Four-phonon collisions make 21% of the scattering of those that carry the heat.", "Half of the heat is carried by phonons below 341 cm⁻¹, and nine tenths below 451, in a spectrum that reaches 550 and whose widest gap runs from 253 to 282. Half is carried by free paths of over 1.7 nm, in modes that hold 6.9% of the heat capacity. Half is carried by phonons that are faster than 3.1 km/s, and half by those that live longer than 0.47 ps. These medians follow whichever modes still carry the heat, so more scattering can raise them. Those figures are of the mean over directions. In the worst one, half of the heat is carried by modes that hold 0.13% of the heat capacity, and the carriers' velocities have a median component that way of 1.8 km/s, and their lifetimes a median of 1.0 ps. In the best, those are 4.9%, 2.4 km/s and 0.47 ps.", "By frequency, in steps of 50 cm⁻¹ from zero, the shares of the heat are 12, 6, 13, 3, 1, 2, 20, 27, 7 and 7%, with 4% above 500. By branch, counted from the lowest at each wavevector, the first 6 carry 5, 6, 2, 0, 0 and 0%, and the other 18 together 87%.", "These are the 8 modes with the largest shares of the heat on this mesh of 1,183 wavevectors, each with its number of equivalent wavevectors, its frequency, speed and lifetime, and their joint share: branch 21 at q = (1/13, 0, 1/7), ×8, 367 cm⁻¹, 11 km/s, 0.50 ps, 1.5%; branch 2 at q = (1/13, 1/13, 0), ×4, 27 cm⁻¹, 2.9 km/s, 7.4 ps, 1.1%; branch 1 at q = (1/13, 0, 1/7), ×8, 19 cm⁻¹, 2.2 km/s, 6.4 ps, 1.1%; branch 2 at q = (1/13, 0, 0), ×4, 16 cm⁻¹, 2.4 km/s, 8.4 ps, 1.1%; branch 21 at q = (1/13, 1/13, 3/7), ×8, 361 cm⁻¹, 8.5 km/s, 0.61 ps, 1.1%; branch 21 at q = (1/13, 0, 2/7), ×8, 344 cm⁻¹, 8.6 km/s, 0.51 ps, 0.9%; branch 21 at q = (2/13, 1/13, 3/7), ×16, 399 cm⁻¹, 6.8 km/s, 0.39 ps, 0.8%; branch 21 at q = (1/13, 1/13, 2/7), ×8, 369 cm⁻¹, 8.7 km/s, 0.48 ps, 0.8%. The modes nearest Γ also stand for the longer waves that the mesh misses, so their shares, and those of the lowest frequencies, depend on the mesh. The four-phonon rates are sampled at random, so the lifetime and share of a mode that is scattered mostly that way can be far off.", "It would be 66% higher without four-phonon scattering, the same with one isotope of each element, and 3% lower by relaxation times, which treat every collision as resisting the flow. The rise without four-phonon scattering is more than those collisions' share suggests, partly since it rests on modes with little other scattering, which are sampled coarsely. Tunnelling between modes gives 20% of it, or 0.22 W/(m K), which is left out of the shares of the heat above. Our own correction for the longest sound waves, which phono3py's mesh samples poorly, gives 2% of the conductivity. In grains of 100 nm, whose walls scatter every phonon, it is 1.08 W/(m K), or 97% as much. That includes 0.22 W/(m K) of tunnelling, which was calculated again with the walls' scattering added to the modes' widths. Of the heat in those grains, tunnelling aside, half is carried below 341 cm⁻¹ and nine tenths below 452, and the lowest three branches carry 11%. With tunnelling, the conductivity within such a grain is 1.46 W/(m K) along a, 1.46 along b and 0.32 along c. Tunnelling isn't calculated again for the mean values without four-phonon scattering and with one isotope of each element, but is held at 0.22 W/(m K).", "By the fitted force constants, the lowest optical mode at Γ is 52 cm⁻¹, moving the atoms mostly perpendicular to c, with 79% of its kinetic energy on Cu and 12% on S; and the lowest mode of the waves that double the cell, at Z, is 31 cm⁻¹, moving the atoms mostly perpendicular to c, with 60% of its kinetic energy on La (31% on La2 and 29% on La1) and 21% on Cu. Under 40 cm⁻¹ the fit can be off by tens of cm⁻¹, and can hide a weak instability. A mode can be low because its atoms are heavy, so these shares needn't show which atom is held most loosely.", "At 600 K its phonons are strongly damped. Heat then also shifts their frequencies, which is left out, and can change the value by a third or more.", "A separate calculation of its harmonic spectrum, by frozen waves, found no imaginary mode at its own wavevectors."]}, "run_times": {"this_property": ["Drawing of randomly displaced supercells: 2 s on 4 vCPUs (AMD EPYC).", "r²SCAN single point, 130 runs: from 15 s (24 atoms, 12 k-points) to 44 s (40 atoms, 2×2×2 k-mesh) on 4 vCPUs (AMD EPYC), summing to 59 min.", "r²SCAN single point, 14 runs: from 9 s (40 atoms, 12 k-points) to 29 s (40 atoms, 3×3×3 k-mesh) on 16 vCPUs (AMD EPYC), summing to 3.8 min.", "r²SCAN DFPT permittivity and Born charges with their ground state (8 atoms, 100 k-points, further k-points of its own for the field's response): 55 s on 4 vCPUs (AMD EPYC).", "phono3py and FourPhonon, phonon Boltzmann transport with three-phonon scattering and randomly sampled four-phonon processes, after a fit of force constants to given forces (8 atoms, 1,183 three-phonon q-points): 2.4 min on 16 vCPUs (AMD EPYC).", "Together these used 5.7 vCPU-hours."]}}